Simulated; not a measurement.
{"formula": "La2NiRh3Sn4", "space_group": "P-4m2", "property": "relaxed structure and formation energy", "method": {"name": "r²SCAN", "program": "dft", "known_error": "On alloys and other crystals with few anions or none in our tests, it missed measured formation enthalpies by 0.05 eV per atom and volumes by 1.5% on average. Its competing phases and elements may have used any of our builds. Put on one zero, their energies agreed within 0.13 meV per atom in nine of ten, but about one magnetic run in fifty ended in another state."}, "notes": ["A learned potential took the relaxation's first steps, and DFT finished it. No distortion of lower symmetry was looked for, except any that an order of spins or orbitals brings, so the crystal may be unstable against one.", "The values with spin–orbit coupling rest on a further run, with no atom moved. All the others leave it out.", "The hull is built from a list of measured and predicted phases of these elements, in the same method. Most of those were relaxed by a learned potential and then loosely by DFT, which in a few left the potential's cell as it was.", "In our tests the cohesive energies of 22 transition metals missed by 0.4 eV per atom on average, and a compound carries its elements' errors in proportion.", "The states at the Fermi level are averaged over about 0.1 eV.", "A label such as Rh1 counts that element's sites, in the structure's order.", "The formation energy is relative to double hcp La, ferromagnetic fcc Ni, fcc Rh and grey Sn.", "Our list of phases has no other structure of this formula, so none was compared.", "r²SCAN puts grey tin, the reference for Sn, about 0.1 eV per atom too far below white tin, the metal (against the real difference in Mehl et al., arXiv:2010.07168). So a metal's formation energy can be about 0.1 eV too high for each Sn atom, as our fit to measured intermetallics also finds, with a wide scatter. That changes its energy above the hull only where elemental Sn is a competing phase."], "values": {"formation_energy_eV_per_atom": -0.729, "energy_above_hull_meV_per_atom": 35, "cohesive_energy_eV_per_atom": 4.92, "band_gap_eV": 0.0, "states_at_fermi_level_per_eV_per_atom": 0.69, "unenhanced_sommerfeld_coefficient_mJ_per_K2_per_mol_of_atoms": 1.62, "density_g_per_cm3": 8.59, "volume_Å3_per_atom": 21.65, "magnetic_order": "none", "list_of_orders": [{"order": "spins opposed in all of the Ni–Ni pairs at 10.40 Å (0.2 μB on Ni and 0.2 μB on Rh)", "energy_meV_per_magnetic_atom": -1.6}, {"order": "no moments", "energy_meV_per_magnetic_atom": 0}], "formation_energy_with_spin_orbit_eV_per_atom": -0.727, "band_gap_with_spin_orbit_eV": 0.0, "states_at_fermi_level_with_spin_orbit_per_eV_per_atom": 0.69, "dimensions_of_bonding": 3, "is_polar": false, "nearest_neighbours_Å": {"Rh–Sn": 2.59, "Ni–Sn": 2.6, "La–Ni": 3.39}, "neighbours": {"La": "2 Ni at 3.39 Å, 6 Rh (2 at 3.39 and 4 at 3.49 Å) and 8 Sn (4 at 3.48 and 4 at 3.51 Å) [1 more Sn at 3.74 Å]", "Ni": "4 Sn at 2.60 Å, 4 Rh at 3.24 Å and 4 La at 3.39 Å", "Rh1": "4 Sn at 2.60 Å, 4 Ni at 3.24 Å and 4 La at 3.39 Å", "Rh2": "5 Sn (1 at 2.59 and 4 at 2.65 Å) and 4 La at 3.49 Å", "Sn1 and Sn2": "4 Rh at 2.65 Å, 4 Sn at 3.24 Å and 4 La at 3.51 Å [distorted cuboctahedron]", "Sn3": "3 Rh (1 at 2.59 and 2 at 2.60 Å), 2 Ni at 2.60 Å and 4 La at 3.48 Å [1 more La at 3.74 Å]"}, "lowest_mixture_of_other_formulas": [{"formula": "LaRh2Sn2", "space_group": "P4/nmm", "share_of_atoms": 0.5, "formation_energy_eV_per_atom": -0.813, "structure_is_from": "OQMD"}, {"formula": "LaNiRhSn2", "space_group": "P4/nmm", "share_of_atoms": 0.5, "formation_energy_eV_per_atom": -0.713, "structure_is_from": "OQMD"}], "energy_above_that_mixture_meV_per_atom": 35}, "structure": {"cell": {"a": 4.576, "c": 10.339}, "sites": [["La", "2g", 0, 0.5, 0.2426], ["Ni", "1a", 0, 0, 0], ["Rh", "1b", 0.5, 0.5, 0], ["Rh", "2g", 0, 0.5, 0.6301], ["Sn", "1c", 0.5, 0.5, 0.5], ["Sn", "1d", 0, 0, 0.5], ["Sn", "2g", 0, 0.5, 0.8805]], "relaxed_in": "r²SCAN", "before_relaxation": {"source": "a calculated one from the Alexandria database", "space_group": "P-4m2", "cell": {"a": 4.617, "c": 10.378}, "sites": [["La", "2g", 0, 0.5, 0.243], ["Ni", "1a", 0, 0, 0], ["Rh", "1b", 0.5, 0.5, 0], ["Rh", "2g", 0, 0.5, 0.6302], ["Sn", "1c", 0.5, 0.5, 0.5], ["Sn", "1d", 0, 0, 0.5], ["Sn", "2g", 0, 0.5, 0.8809]]}}, "notes_on_the_results": {"notes": ["This is the lowest state found from eight collinear starts. The list's distances and energies, per magnetic atom, are from rougher runs with fewer k-points, on the structure relaxed from parallel spins. With the two compared states relaxed and with the full k-points, none of them keeps its moments. The atoms that count as magnetic here are all of the Ni and 1/3 of the Rh."]}, "run_times": {"relaxation_and_ground_state": ["The learned potential PET-OMat, first guess at the structure, which DFT may not use (10 atoms): 9 s on 4 vCPUs (Intel Xeon).", "r²SCAN single point, 17 runs: from 13 s (10 atoms, 144 k-points, light settings) to 2.9 min (20 atoms, 72 k-points, spin-polarised, light settings) on 4 vCPUs (AMD EPYC), summing to 12 min.", "r²SCAN single point, 4 runs (20 atoms, spin-polarised): from 29 s (72 k-points, light settings) to 97 s (256 k-points) on 16 vCPUs (AMD EPYC), summing to 3.7 min.", "r²SCAN relaxation, 4 runs (5 steps): from 14 s (10 atoms, 192 k-points) to 50 s (20 atoms, 256 k-points) on 16 vCPUs (AMD EPYC), summing to 1.8 min.", "r²SCAN single point with band energies (10 atoms, 196 k-points, bands at 121 k-points): 15 s on 16 vCPUs (AMD EPYC).", "r²SCAN single point with density of states (10 atoms, 147 k-points, 1,176-point k-mesh for the density of states): 15 s on 16 vCPUs (AMD EPYC).", "r²SCAN+SOC single point with density of states (10 atoms, 147 k-points, 1,176-point k-mesh for the density of states): 41 s on 16 vCPUs (AMD EPYC).", "Together these used 2.6 vCPU-hours."]}}